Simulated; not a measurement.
{"material": "amorphous SiO₂/largely crystalline HfO₂ with an oxide layer of 75% Ti and 25% Ce", "family": "dipole layers between amorphous silica and largely crystalline hafnia", "design": {"dopant": "Ti", "codopant": "Ce", "share": 25}, "added_cations_1e14_per_cm2": {"Ce": 1.81, "Ti": 5.44}, "method": "Learned potentials made this structure. NEP89 quenched the two films, and PET-MAD relaxed them, and then, with every mass set to 25 u, melted the middle of the stack at 5000 K, held it at 3200 K for 4.5 ps, cooled it to 1400 K in 9 ps and then to 100 K, and relaxed it. r²SCAN at 500 eV (PAW, Γ point, dipole correction) then relaxed it for up to 12 steps, towards 0.12 eV/Å. Atoms tagged 0 stayed where the potentials put them, and those tagged 2 moved as one body. The undoped stacks' and crystalline oxides' values were calculated beforehand in the DFT code, with the same PAW files. A threshold shift is the vacuum step of a blank, which is the same stack with a layer of HfO₂, less this stack's.", "check_against_measurements": "This method missed its check: for six elements, differences between mean shifts were 0.32 V off, where 0.25 was allowed and predicting no change gives 0.44. That supports a large change's direction, and not its size. The other quantities are unchecked. No measured shift was compared for Ce. Measured with Ti alone, in other stacks: about +0.25 V for 1 nm of its oxide (Maeng et al., Applied Physics Letters 96, 082905, 2010).", "limits": "There is no silicon channel, gate metal or fixed charge, and the layer was put at the interface by hand. The potentials have no explicit long-range electrostatics. PET-MAD's energies favour large dipoles more than r²SCAN's do, so it probably exaggerates differences between layers. The slab's free faces can set its gap. The melt's height is fixed by an assumed volume for each oxide, which the added thickness mostly repeats.", "note": "This is one small glass. Its step scatters from glass to glass by 0.6 to 1.2 V, depending on the layer, so only the mean of many is a prediction. A state's shares are as the DFT code divides it among the atoms, and another division would give other shares.", "zero_of_the_shifts": "The blank only adds HfO₂ to HfO₂, which should shift nothing, yet its vacuum step lies 0.26 ± 0.05 V from that of the stack with no layer, for an unknown cause. So the zero of these shifts is unsure by about that much, and those from the blank were mostly more negative than the measured ones.", "threshold_shift_of_all_cells_V": {"mean": -0.278, "standard_error": 0.061, "cells": 122, "mean_from_the_stack_with_no_layer": -0.015}, "r2SCAN": {"vacuum_step_hafnia_less_silica_eV": -1.384, "slab_gap_eV": 1.36, "highest_filled_state_shares": {"O": 0.95, "Si": 0.0, "Hf": 0.05, "Ce": 0.0, "Ti": 0.0}, "lowest_empty_state_shares": {"O": 0.05, "Si": 0.0, "Hf": 0.0, "Ce": 0.94, "Ti": 0.0}, "threshold_shift_V": 0.154, "largest_force_left_eV_per_angstrom": 0.096, "dopants": {"Ce": {"effective_coordination_number": 5.84, "oxygen_bond_angstrom": 2.279, "share_of_its_oxygens_on_Si": 0.31, "share_of_its_oxygens_on_Hf": 0.62}, "Ti": {"effective_coordination_number": 4.46, "oxygen_bond_angstrom": 1.876, "share_of_its_oxygens_on_Si": 0.27, "share_of_its_oxygens_on_Hf": 0.59}}, "Si_O_Si_bridges": 44, "oxygens_on_one_Si": 8, "O_O_bonds": 0}, "structure_from_the_learned_potentials": {"cell_angstrom": [10.5, 10.5, 29.0], "elements": "O Si O O Si Si O O O O O Si O Si O Si O O Si O O O O Si Si O Si O Si O Si O O O Si Si O O Si O O O Si O Si O Si Si Si O O O Si Si O O O Si O O O O O O O Si O O O O O O O O O Hf Hf O O O O O O O O Hf O O O O O O O Hf O O O O O O Hf Hf O O O O Hf O Hf Hf O O O Hf Hf O O O O Hf O O O Hf O Hf O O O Hf Hf Hf O Hf O Hf O Hf Hf Hf Hf O O Hf O Ce O O Ti O O Ti O Ti O Ti O O O O O O O Ce O Ti Ti O", "tags": "100000110010011000101101101111001010101110010001001100001110001000001010212211122222122112221212211112211111122111121221112122222222221111221111111111111111111111111111", "positions_angstrom": [[8.322, 9.455, 9.63], [5.124, 1.172, 6.218], [5.323, 3.706, 8.556], [8.865, 1.651, 5.92], [7.66, 2.62, 6.439], [10.136, 1.412, 6.89], [8.951, 0.598, 12.744], [3.854, 0.356, 10.343], [8.237, 4.099, 6.187], [4.528, 6.225, 8.562], [0.392, 8.349, 12.358], [8.641, 9.618, 8.047], [7.549, 8.554, 5.196], [4.77, 1.979, 14.104], [3.673, 2.7, 11.457], [0.167, 6.698, 8.582], [8.772, 8.165, 7.345], [3.753, 8.69, 9.022], [2.891, 9.973, 9.411], [9.89, 0.076, 7.769], [7.814, 4.317, 12.158], [4.757, 0.956, 12.785], [0.75, 8.021, 7.785], [9.939, 7.252, 11.586], [1.61, 9.483, 12.038], [2.434, 0.303, 8.081], [7.293, 8.712, 10.674], [8.388, 7.825, 11.646], [2.571, 3.788, 11.023], [3.318, 4.698, 9.963], [5.025, 7.752, 8.606], [9.002, 6.321, 5.377], [5.946, 1.85, 10.333], [10.246, 2.674, 7.919], [10.163, 1.366, 12.019], [6.013, 2.256, 8.752], [1.011, 0.487, 12.404], [3.163, 4.462, 7.158], [10.404, 2.797, 9.574], [9.52, 4.031, 10.172], [6.577, 9.572, 11.824], [3.552, 1.296, 5.837], [1.809, 5.321, 6.856], [3.028, 9.146, 12.778], [9.44, 5.14, 6.405], [1.423, 5.681, 8.409], [2.34, 0.419, 6.471], [9.389, 4.265, 11.798], [8.935, 7.883, 5.737], [7.305, 10.165, 7.323], [1.705, 9.487, 10.398], [10.149, 2.964, 12.477], [4.047, 4.688, 8.55], [1.264, 8.144, 6.236], [5.156, 1.198, 7.855], [0.493, 4.634, 6.136], [6.218, 7.909, 9.735], [4.616, 1.437, 11.206], [9.974, 1.44, 10.38], [9.471, 5.82, 7.883], [0.996, 1.225, 6.066], [10.416, 8.448, 5.332], [10.003, 5.742, 12.177], [2.024, 6.709, 5.99], [6.22, 2.295, 5.727], [6.49, 9.203, 6.275], [7.465, 2.416, 8.043], [5.609, 8.139, 7.13], [10.34, 7.168, 10.045], [2.268, 9.375, 5.949], [1.409, 3.073, 10.142], [5.518, 10.246, 5.54], [4.363, 5.026, 23.754], [6.296, 10.231, 14.492], [6.847, 10.275, 21.987], [8.322, 3.276, 23.374], [8.776, 2.261, 19.729], [5.607, 8.601, 20.087], [1.694, 6.636, 18.149], [1.597, 3.272, 21.988], [4.365, 8.524, 23.751], [6.844, 3.276, 21.991], [9.57, 3.284, 21.786], [4.365, 1.525, 23.751], [4.48, 8.76, 15.324], [5.732, 5.026, 22.281], [4.322, 10.277, 21.794], [0.574, 1.506, 20.214], [1.814, 3.974, 17.606], [1.597, 6.772, 21.99], [1.923, 1.52, 23.801], [9.617, 1.528, 23.74], [5.418, 1.442, 20.189], [0.484, 5.023, 22.273], [1.138, 0.719, 17.526], [7.177, 8.527, 23.802], [1.922, 5.02, 23.803], [9.584, 4.801, 15.024], [4.281, 0.225, 17.714], [4.868, 5.101, 13.016], [3.29, 5.44, 17.228], [0.487, 8.521, 22.271], [4.319, 6.778, 21.796], [5.841, 5.181, 20.112], [8.197, 7.574, 18.867], [4.197, 6.775, 18.527], [6.239, 6.879, 18.99], [2.239, 4.629, 12.382], [5.977, 7.121, 15.631], [0.487, 1.522, 22.27], [7.178, 1.524, 23.801], [10.238, 8.741, 17.89], [2.646, 9.484, 19.5], [0.732, 10.094, 19.178], [1.44, 3.414, 19.559], [1.923, 8.524, 23.802], [4.438, 1.108, 15.422], [6.846, 6.775, 21.992], [1.6, 10.273, 21.985], [10.138, 6.896, 18.853], [9.718, 5.512, 17.369], [7.067, 5.432, 14.826], [9.616, 5.028, 23.747], [9.726, 1.566, 16.774], [9.617, 8.524, 23.742], [8.323, 6.774, 23.375], [4.317, 3.281, 21.796], [9.57, 6.776, 21.786], [7.175, 5.025, 23.804], [3.068, 3.271, 23.38], [8.323, 10.274, 23.372], [5.734, 1.525, 22.28], [9.573, 10.276, 21.786], [3.07, 10.272, 23.377], [0.635, 8.193, 20.177], [8.272, 9.172, 17.264], [0.642, 2.635, 15.793], [2.594, 6.71, 19.916], [3.069, 6.771, 23.38], [5.735, 8.526, 22.279], [4.466, 10.21, 19.669], [9.129, 0.569, 18.613], [0.604, 5.288, 20.138], [5.041, 3.365, 19.486], [7.116, 3.018, 19.184], [2.892, 1.945, 16.97], [10.056, 3.123, 18.592], [6.768, 5.868, 17.264], [5.473, 10.182, 16.39], [9.176, 10.447, 15.785], [6.121, 8.41, 17.301], [8.209, 4.829, 16.344], [1.988, 5.252, 15.356], [4.863, 9.172, 13.577], [3.074, 2.206, 19.174], [3.28, 4.838, 13.911], [7.973, 8.088, 15.563], [3.553, 3.087, 14.32], [6.956, 0.246, 17.144], [4.326, 5.907, 15.554], [6.149, 2.796, 14.016], [8.331, 3.066, 16.538], [5.948, 7.748, 13.616], [8.109, 9.464, 13.752], [4.456, 3.765, 17.566], [6.516, 4.472, 13.409], [0.47, 4.471, 16.061], [3.094, 4.782, 19.814]]}, "structure_after_r2SCAN": {"cell_angstrom": [10.5, 10.5, 29.0], "elements": "O Si O O Si Si O O O O O Si O Si O Si O O Si O O O O Si Si O Si O Si O Si O O O Si Si O O Si O O O Si O Si O Si Si Si O O O Si Si O O O Si O O O O O O O Si O O O O O O O O O Hf Hf O O O O O O O O Hf O O O O O O O Hf O O O O O O Hf Hf O O O O Hf O Hf Hf O O O Hf Hf O O O O Hf O O O Hf O Hf O O O Hf Hf Hf O Hf O Hf O Hf Hf Hf Hf O O Hf O Ce O O Ti O O Ti O Ti O Ti O O O O O O O Ce O Ti Ti O", "tags": "100000110010011000101101101111001010101110010001001100001110001000001010212211122222122112221212211112211111122111121221112122222222221111221111111111111111111111111111", "positions_angstrom": [[8.307, 9.46, 9.626], [5.124, 1.172, 6.218], [5.323, 3.706, 8.556], [8.865, 1.651, 5.92], [7.66, 2.62, 6.439], [10.136, 1.412, 6.89], [8.815, 0.531, 12.705], [3.786, 0.331, 10.312], [8.237, 4.099, 6.187], [4.528, 6.225, 8.562], [0.26, 8.35, 12.306], [8.641, 9.618, 8.047], [7.549, 8.554, 5.196], [4.569, 1.941, 13.976], [3.674, 2.694, 11.388], [0.167, 6.698, 8.582], [8.772, 8.165, 7.345], [3.753, 8.69, 9.022], [2.839, 9.942, 9.384], [9.89, 0.076, 7.769], [7.662, 4.307, 11.902], [4.606, 0.866, 12.708], [0.75, 8.021, 7.785], [9.831, 7.228, 11.555], [1.434, 9.491, 11.923], [2.434, 0.303, 8.081], [7.249, 8.713, 10.626], [8.283, 7.802, 11.604], [2.505, 3.701, 10.924], [3.252, 4.67, 9.919], [5.025, 7.752, 8.606], [9.002, 6.321, 5.377], [5.932, 1.809, 10.322], [10.246, 2.674, 7.919], [9.989, 1.348, 11.979], [6.013, 2.256, 8.752], [0.862, 0.486, 12.326], [3.163, 4.462, 7.158], [10.373, 2.766, 9.556], [9.597, 4.072, 10.138], [6.473, 9.572, 11.738], [3.552, 1.296, 5.837], [1.809, 5.321, 6.856], [2.854, 9.127, 12.607], [9.44, 5.14, 6.405], [1.423, 5.681, 8.409], [2.34, 0.419, 6.471], [9.274, 4.262, 11.739], [8.935, 7.883, 5.737], [7.305, 10.165, 7.323], [1.58, 9.49, 10.293], [9.96, 2.938, 12.448], [4.047, 4.688, 8.55], [1.264, 8.144, 6.236], [5.156, 1.198, 7.855], [0.493, 4.634, 6.136], [6.217, 7.87, 9.709], [4.572, 1.399, 11.144], [9.811, 1.451, 10.344], [9.471, 5.82, 7.883], [0.996, 1.225, 6.066], [10.416, 8.448, 5.332], [9.854, 5.74, 12.179], [2.024, 6.709, 5.99], [6.22, 2.295, 5.727], [6.49, 9.203, 6.275], [7.465, 2.416, 8.043], [5.609, 8.139, 7.13], [10.287, 7.154, 10.034], [2.268, 9.375, 5.949], [1.416, 2.884, 10.055], [5.518, 10.246, 5.54], [3.827, 4.763, 23.372], [6.018, 10.065, 14.4], [6.311, 10.012, 21.605], [7.786, 3.012, 22.992], [8.279, 1.996, 19.427], [5.137, 8.336, 19.742], [1.202, 6.429, 17.845], [1.061, 3.009, 21.606], [3.829, 8.261, 23.369], [6.308, 3.013, 21.609], [9.034, 3.02, 21.404], [3.829, 1.262, 23.37], [4.147, 8.607, 15.047], [5.196, 4.763, 21.899], [3.787, 10.014, 21.412], [0.108, 1.254, 19.848], [1.305, 3.748, 17.266], [1.062, 6.508, 21.608], [1.387, 1.257, 23.42], [9.081, 1.264, 23.358], [4.904, 1.17, 19.808], [-0.052, 4.759, 21.891], [0.703, 0.486, 17.22], [6.641, 8.263, 23.42], [1.386, 4.756, 23.421], [9.157, 4.619, 14.664], [3.669, -0.079, 17.357], [4.592, 5.012, 12.778], [2.788, 5.231, 16.975], [-0.049, 8.258, 21.889], [3.783, 6.514, 21.414], [5.33, 4.901, 19.743], [7.738, 7.314, 18.6], [3.744, 6.599, 18.178], [5.782, 6.612, 18.659], [1.998, 4.518, 12.227], [5.599, 6.957, 15.327], [-0.048, 1.258, 21.888], [6.642, 1.261, 23.419], [9.781, 8.488, 17.596], [2.222, 9.05, 19.179], [0.258, 9.832, 18.824], [0.948, 3.206, 19.2], [1.387, 8.26, 23.42], [4.261, 1.088, 15.304], [6.31, 6.512, 21.61], [1.064, 10.009, 21.603], [9.658, 6.58, 18.572], [9.29, 5.253, 17.025], [6.723, 5.349, 14.507], [9.08, 4.764, 23.365], [9.314, 1.415, 16.512], [9.082, 8.26, 23.36], [7.787, 6.51, 22.993], [3.782, 3.017, 21.414], [9.034, 6.513, 21.404], [6.64, 4.762, 23.422], [2.532, 3.008, 22.998], [7.788, 10.01, 22.99], [5.199, 1.261, 21.898], [9.037, 10.012, 21.404], [2.534, 10.008, 22.996], [0.167, 7.922, 19.832], [7.809, 8.953, 17.105], [0.214, 2.408, 15.447], [2.175, 6.703, 19.553], [2.533, 6.508, 22.998], [5.2, 8.262, 21.898], [4.012, 9.922, 19.288], [8.693, 0.281, 18.336], [-0.082, 4.944, 19.769], [4.565, 3.102, 19.119], [6.643, 2.734, 18.825], [2.438, 1.744, 16.616], [9.546, 2.811, 18.219], [6.349, 5.611, 16.953], [5.052, 9.988, 16.163], [8.682, 10.264, 15.613], [5.687, 8.149, 17.042], [7.788, 4.623, 16.012], [1.589, 5.067, 15.087], [4.65, 9.092, 13.333], [2.598, 1.999, 18.798], [3.04, 4.747, 13.747], [7.596, 7.888, 15.368], [3.297, 2.977, 14.16], [6.427, -0.025, 17.149], [3.925, 5.747, 15.311], [5.935, 2.763, 13.806], [7.9, 2.85, 16.157], [5.634, 7.615, 13.32], [7.894, 9.381, 13.665], [3.968, 3.543, 17.225], [6.262, 4.4, 13.072], [0.048, 4.263, 15.685], [2.524, 4.659, 19.407]]}, "run_times": ["melt and quench of 2 cells with the learned potential PET-MAD, 64 runs (168 atoms): 2,931 to 5,860 s each on 4 vCPUs (AMD EPYC).", "r²SCAN relaxation, 128 runs (168 atoms): 215 to 11,271 s each on 16 vCPUs (AMD EPYC, Intel Xeon).", "HSE06 single point, 4 runs (168 atoms): 455 to 694 s each on 16 vCPUs (AMD EPYC)."]}